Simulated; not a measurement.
{"material": "amorphous SiO₂/largely crystalline HfO₂ with an oxide layer of 50% Dy and 50% W", "family": "dipole layers between amorphous silica and largely crystalline hafnia", "design": {"dopant": "Dy", "codopant": "W", "share": 50}, "added_cations_1e14_per_cm2": {"Dy": 3.63, "W": 3.63}, "method": "Learned potentials made this structure. NEP89 quenched the two films, and PET-MAD relaxed them, and then, with every mass set to 25 u, melted the middle of the stack at 5000 K, held it at 3200 K for 4.5 ps, cooled it to 1400 K in 9 ps and then to 100 K, and relaxed it. r²SCAN in our DFT code at 500 eV (PAW, Γ point, dipole correction) then relaxed it for up to 12 steps, towards 0.12 eV/Å. Atoms tagged 0 stayed where the potentials put them, and those tagged 2 moved as one body. The undoped stacks' and crystalline oxides' values were calculated beforehand in our DFT code, with the same PAW files. A threshold shift is the vacuum step of a blank, which is the same stack with a layer of HfO₂, less this stack's. The learned potential is poor for open 4f shells, so it melted Y in place of Dy, and only the DFT relaxation tells the two apart. There Dy is trivalent, with its 4f electrons held in the core, so their levels are left out of the gap.", "check_against_measurements": "This method missed its check: for six elements, differences between mean shifts were 0.32 V off, where 0.25 was allowed and predicting no change gives 0.44. That supports a large change's direction, and not its size. The other quantities are unchecked. Measured with Dy alone, in other stacks: about −0.25 V from a 1 nm cap, of which an unknown share reached the interface (Van Elshocht et al., Journal of Vacuum Science and Technology B 27, 209, 2009). No measured shift was compared for W.", "limits": "There is no silicon channel, gate metal or fixed charge, and the layer was put at the interface by hand. The potentials have no explicit long-range electrostatics. PET-MAD's energies favour large dipoles more than r²SCAN's do, so it probably exaggerates differences between layers. The slab's free faces can set its gap. The melt's height is fixed by an assumed volume for each oxide, which the added thickness mostly repeats.", "note": "This is one small glass. Its step scatters from glass to glass by 0.6 to 1.2 V, depending on the layer, so only the mean of many is a prediction. A state's shares are as our DFT code divides it among the atoms, and another division would give other shares.", "caution": "Some of these results are doubtful; see the notes after them.", "zero_of_the_shifts": "The blank only adds HfO₂ to HfO₂, which should shift nothing, yet its vacuum step lies 0.26 ± 0.05 V from that of the stack with no layer, for an unknown cause. So the zero of these shifts is unsure by about that much, and those from the blank were mostly more negative than the measured ones.", "threshold_shift_of_all_cells_V": {"mean": -0.297, "standard_error": 0.073, "cells": 128, "mean_from_the_stack_with_no_layer": -0.032}, "r2SCAN": {"vacuum_step_hafnia_less_silica_eV": -1.782, "slab_gap_eV": 3.846, "highest_filled_state_shares": {"O": 0.96, "Si": 0.0, "Hf": 0.04, "W": 0.0, "Dy": 0.0}, "lowest_empty_state_shares": {"O": 0.38, "Si": 0.0, "Hf": 0.05, "W": 0.54, "Dy": 0.03}, "threshold_shift_V": -0.04, "largest_force_left_eV_per_angstrom": 0.092, "dopants": {"Dy": {"effective_coordination_number": 5.95, "oxygen_bond_angstrom": 2.294, "share_of_its_oxygens_on_Si": 0.05, "share_of_its_oxygens_on_Hf": 0.62}, "W": {"effective_coordination_number": 4.36, "oxygen_bond_angstrom": 1.831, "share_of_its_oxygens_on_Si": 0.05, "share_of_its_oxygens_on_Hf": 0.5}}, "Si_O_Si_bridges": 47, "oxygens_on_one_Si": 2, "O_O_bonds": 0}, "structure_from_the_learned_potentials": {"cell_angstrom": [10.5, 10.5, 30.0], "elements": "O O Si O O O O O O Si Si Si Si O O Si O Si O O O Si Si O O Si O O Si O O O O Si O Si Si O O Si O O O O O O O O Si O O O Si O O O O Si Si Si Si O Si Si O O O O O Si O O Hf O O Hf O Hf Hf O O O Hf Hf O O Hf O Hf O Hf O O O Hf O Hf O O O O O Hf O O O O O O O O O O O O O O O O Hf O O Hf Hf O O O Hf O O Hf Hf O O O Hf O O Hf Hf O Hf Hf Hf O O O O O O O O W O O O W Dy Dy Dy Dy W O O W O O O O O", "tags": "11001001010010001110111011101010100111100110100101100101011000010011101021212121212121112222221211111221222211121111211111121122221122221221212211111111111111111111111111", "positions_angstrom": [[0.19, 2.264, 13.257], [4.288, 8.611, 9.854], [0.344, 5.976, 6.219], [9.718, 9.804, 5.408], [5.109, 2.142, 10.74], [4.152, 6.838, 7.906], [7.251, 0.693, 5.292], [8.946, 4.394, 11.096], [0.529, 8.757, 7.526], [6.881, 9.713, 11.369], [0.458, 9.596, 8.898], [3.5, 6.407, 6.479], [5.104, 5.41, 11.696], [6.832, 5.11, 6.769], [0.654, 3.058, 7.951], [5.507, 4.121, 6.638], [6.923, 10.231, 9.811], [9.518, 8.497, 11.252], [7.888, 5.785, 9.115], [6.113, 8.684, 7.912], [1.236, 2.486, 10.555], [5.484, 3.358, 9.692], [8.098, 5.744, 10.734], [4.323, 5.068, 6.022], [0.438, 8.595, 12.047], [1.745, 9.45, 11.554], [4.656, 4.602, 12.995], [5.189, 3.599, 8.146], [0.331, 2.088, 9.259], [5.562, 2.706, 5.766], [6.703, 5.711, 11.571], [8.28, 10.356, 7.495], [6.12, 0.262, 12.303], [6.818, 10.139, 8.178], [4.544, 0.043, 5.376], [1.423, 2.041, 12.119], [3.875, 3.356, 13.663], [5.971, 8.414, 11.683], [9.68, 9.065, 9.733], [5.759, 1.071, 5.929], [3.595, 9.379, 7.526], [4.121, 6.671, 11.698], [7.097, 3.291, 9.65], [9.48, 6.137, 7.149], [2.658, 2.864, 12.688], [8.721, 3.647, 7.499], [3.735, 7.748, 5.517], [1.708, 9.358, 9.931], [0.486, 8.895, 5.892], [9.339, 2.045, 9.946], [8.998, 6.98, 11.223], [1.92, 6.02, 6.697], [4.563, 8.34, 8.33], [7.446, 2.413, 12.023], [1.916, 9.595, 5.448], [4.747, 4.622, 10.344], [0.292, 7.362, 5.323], [4.396, 8.202, 11.395], [5.903, 1.829, 12.16], [8.717, 0.44, 6.024], [3.476, 9.358, 5.898], [0.119, 4.393, 5.74], [10.071, 3.192, 6.735], [8.255, 2.974, 10.721], [9.642, 1.796, 6.022], [0.574, 0.648, 8.522], [3.182, 8.988, 12.129], [1.562, 0.45, 12.098], [5.055, 2.217, 13.489], [8.234, 5.179, 7.636], [8.378, 9.438, 11.906], [5.866, 0.78, 7.525], [6.675, 5.884, 23.181], [10.255, 5.618, 20.815], [4.926, 6.997, 22.89], [6.71, 6.85, 19.409], [6.673, 4.511, 24.653], [4.918, 4.19, 20.565], [1.427, 3.22, 24.281], [6.718, 6.732, 17.233], [3.176, 4.511, 24.652], [6.72, 3.055, 20.713], [8.426, 8.47, 24.277], [3.177, 1.565, 19.391], [1.428, 9.725, 22.695], [1.433, 0.082, 19.092], [8.426, 4.144, 20.574], [3.197, 8.528, 17.616], [3.174, 5.884, 23.179], [3.175, 9.761, 24.653], [10.176, 0.637, 23.177], [10.176, 4.513, 24.654], [3.176, 2.07, 24.708], [6.676, 7.32, 24.706], [1.472, 9.278, 20.647], [1.427, 4.475, 22.698], [10.049, 6.942, 19.186], [10.175, 3.086, 20.611], [1.979, 5.23, 18.707], [4.901, 2.72, 19.014], [8.278, 5.449, 19.02], [8.424, 4.475, 22.698], [8.426, 3.22, 24.281], [8.479, 0.24, 19.061], [10.176, 2.072, 24.705], [3.175, 7.32, 24.704], [4.926, 1.749, 22.891], [10.176, 7.323, 24.705], [1.393, 7.71, 19.262], [6.46, 0.264, 17.46], [9.125, 8.507, 15.095], [8.424, 9.725, 22.693], [5.253, 9.122, 15.867], [10.178, 0.386, 21.005], [6.714, 0.372, 20.994], [3.157, 3.047, 20.81], [8.425, 7.0, 22.89], [3.145, 5.597, 20.981], [6.722, 5.577, 21.071], [6.637, 1.519, 19.263], [6.692, 8.272, 20.935], [5.317, 8.339, 18.788], [10.21, 1.513, 19.243], [6.675, 0.634, 23.181], [1.474, 2.644, 18.882], [5.015, 5.654, 19.167], [10.175, 9.763, 24.647], [1.427, 8.47, 24.277], [4.925, 9.722, 22.696], [1.427, 1.752, 22.89], [8.44, 9.45, 20.622], [1.503, 4.231, 20.442], [4.927, 4.473, 22.696], [6.676, 2.07, 24.707], [6.676, 9.761, 24.652], [4.926, 8.468, 24.28], [3.107, 0.329, 21.067], [8.425, 1.751, 22.89], [3.175, 0.634, 23.182], [3.254, 6.836, 19.012], [1.425, 7.0, 22.889], [4.988, 9.379, 20.691], [10.175, 5.885, 23.182], [4.927, 3.219, 24.279], [4.846, 0.258, 19.269], [10.465, 3.297, 15.949], [8.347, 8.073, 19.01], [6.363, 4.169, 16.383], [8.766, 1.019, 15.029], [1.19, 0.502, 15.087], [10.121, 8.346, 20.817], [10.247, 8.347, 17.279], [4.753, 9.707, 17.396], [10.212, 0.842, 17.159], [10.237, 5.819, 17.379], [3.467, 0.545, 17.199], [9.914, 7.051, 15.787], [8.509, 4.347, 17.024], [1.495, 9.832, 17.015], [8.474, 9.951, 16.826], [1.88, 4.81, 16.435], [5.516, 5.766, 16.298], [3.758, 5.979, 16.902], [8.396, 2.762, 18.717], [10.384, 1.701, 15.03], [1.029, 6.609, 15.166], [8.751, 5.779, 15.313], [5.61, 6.376, 14.719], [3.248, 3.737, 15.096], [3.336, 8.262, 20.621]]}, "structure_after_r2SCAN": {"cell_angstrom": [10.5, 10.5, 30.0], "elements": "O O Si O O O O O O Si Si Si Si O O Si O Si O O O Si Si O O Si O O Si O O O O Si O Si Si O O Si O O O O O O O O Si O O O Si O O O O Si Si Si Si O Si Si O O O O O Si O O Hf O O Hf O Hf Hf O O O Hf Hf O O Hf O Hf O Hf O O O Hf O Hf O O O O O Hf O O O O O O O O O O O O O O O O Hf O O Hf Hf O O O Hf O O Hf Hf O O O Hf O O Hf Hf O Hf Hf Hf O O O O O O O O W O O O W Dy Dy Dy Dy W O O W O O O O O", "tags": "11001001010010001110111011101010100111100110100101100101011000010011101021212121212121112222221211111221222211121111211111121122221122221221212211111111111111111111111111", "positions_angstrom": [[0.592, 2.588, 13.015], [4.275, 8.58, 9.855], [0.344, 5.976, 6.219], [9.718, 9.804, 5.408], [5.251, 2.137, 10.705], [4.152, 6.838, 7.906], [7.251, 0.693, 5.292], [9.063, 4.427, 11.037], [0.529, 8.757, 7.526], [6.931, 9.706, 11.35], [0.458, 9.596, 8.898], [3.5, 6.407, 6.479], [5.311, 5.477, 11.724], [6.832, 5.11, 6.769], [0.654, 3.058, 7.951], [5.507, 4.121, 6.638], [6.955, 10.238, 9.802], [9.595, 8.547, 11.26], [7.93, 5.819, 9.108], [6.113, 8.684, 7.912], [1.462, 2.592, 10.362], [5.6, 3.371, 9.674], [8.25, 5.799, 10.706], [4.323, 5.068, 6.022], [0.499, 8.77, 12.055], [1.832, 9.534, 11.493], [4.981, 4.679, 13.077], [5.189, 3.599, 8.146], [0.416, 2.096, 9.235], [5.562, 2.706, 5.766], [6.883, 5.83, 11.57], [8.28, 10.356, 7.495], [6.237, 0.276, 12.299], [6.818, 10.139, 8.178], [4.544, 0.043, 5.376], [1.756, 2.189, 11.898], [4.121, 3.386, 13.542], [5.995, 8.437, 11.651], [9.683, 9.118, 9.742], [5.759, 1.071, 5.929], [3.595, 9.379, 7.526], [4.223, 6.658, 11.734], [7.213, 3.29, 9.601], [9.48, 6.137, 7.149], [3.044, 2.987, 12.385], [8.721, 3.647, 7.499], [3.735, 7.748, 5.517], [1.734, 9.33, 9.887], [0.486, 8.895, 5.892], [9.478, 2.05, 10.01], [9.218, 6.99, 11.181], [1.92, 6.02, 6.697], [4.563, 8.34, 8.33], [7.575, 2.455, 11.994], [1.916, 9.595, 5.448], [4.952, 4.643, 10.4], [0.292, 7.362, 5.323], [4.428, 8.194, 11.394], [6.059, 1.836, 12.115], [8.717, 0.44, 6.024], [3.476, 9.358, 5.898], [0.119, 4.393, 5.74], [10.071, 3.192, 6.735], [8.37, 3.008, 10.691], [9.642, 1.796, 6.022], [0.574, 0.648, 8.522], [3.216, 8.982, 12.124], [1.794, 0.585, 11.902], [5.263, 2.233, 13.465], [8.234, 5.179, 7.636], [8.404, 9.399, 11.917], [5.866, 0.78, 7.525], [7.471, 6.247, 22.656], [11.036, 6.003, 20.315], [5.722, 7.36, 22.365], [7.488, 7.24, 18.882], [7.47, 4.874, 24.128], [5.697, 4.584, 20.034], [2.224, 3.583, 23.756], [7.49, 7.086, 16.71], [3.973, 4.874, 24.127], [7.488, 3.424, 20.223], [9.222, 8.834, 23.752], [3.957, 1.965, 18.872], [2.225, 10.089, 22.17], [2.24, 0.495, 18.571], [9.191, 4.519, 20.056], [4.013, 8.903, 17.11], [3.971, 6.247, 22.654], [3.971, 10.124, 24.128], [10.972, 1.0, 22.652], [10.972, 4.877, 24.129], [3.972, 2.433, 24.183], [7.472, 7.683, 24.181], [2.257, 9.686, 20.119], [2.223, 4.838, 22.172], [10.846, 7.33, 18.682], [10.94, 3.465, 20.132], [2.629, 5.684, 18.247], [5.689, 3.128, 18.495], [9.049, 5.842, 18.527], [9.22, 4.838, 22.173], [9.222, 3.583, 23.756], [9.243, 0.641, 18.586], [10.972, 2.435, 24.18], [3.971, 7.683, 24.179], [5.722, 2.112, 22.366], [10.972, 7.686, 24.18], [2.163, 8.167, 18.697], [7.222, 0.628, 16.97], [9.72, 8.87, 14.644], [9.22, 10.088, 22.168], [5.997, 9.508, 15.313], [10.993, 0.751, 20.487], [7.487, 0.74, 20.483], [3.948, 3.432, 20.292], [9.221, 7.363, 22.365], [3.934, 5.972, 20.456], [7.488, 5.949, 20.54], [7.412, 1.908, 18.772], [7.478, 8.642, 20.422], [6.152, 8.767, 18.258], [10.985, 1.91, 18.758], [7.472, 0.998, 22.656], [2.239, 3.06, 18.402], [5.78, 6.061, 18.623], [10.971, 10.126, 24.122], [2.223, 8.833, 23.752], [5.722, 10.085, 22.171], [2.223, 2.115, 22.365], [9.213, 9.817, 20.107], [2.268, 4.604, 19.955], [5.723, 4.836, 22.17], [7.473, 2.433, 24.182], [7.472, 10.124, 24.127], [5.722, 8.831, 23.754], [3.889, 0.708, 20.548], [9.222, 2.114, 22.364], [3.972, 0.998, 22.656], [3.997, 7.23, 18.492], [2.222, 7.363, 22.364], [5.773, 9.764, 20.158], [10.971, 6.249, 22.656], [5.723, 3.582, 23.754], [5.608, 0.668, 18.763], [11.007, 3.686, 15.665], [9.13, 8.465, 18.476], [6.997, 4.555, 15.873], [9.371, 1.354, 14.776], [1.837, 0.869, 14.674], [10.905, 8.726, 20.291], [11.017, 8.733, 16.743], [5.547, 10.113, 16.844], [10.978, 1.201, 16.74], [10.914, 6.239, 16.847], [4.255, 0.926, 16.662], [10.604, 7.438, 15.259], [9.148, 4.773, 16.518], [2.281, 10.189, 16.517], [9.212, 10.262, 16.392], [2.416, 5.214, 16.033], [6.206, 6.169, 15.806], [4.425, 6.294, 16.372], [9.152, 3.164, 18.236], [10.991, 2.045, 14.809], [1.714, 7.014, 14.624], [9.478, 6.136, 14.78], [6.297, 6.749, 14.219], [3.388, 3.685, 14.925], [4.12, 8.645, 20.079]]}, "notes_on_the_results": {"known_limit": "Where our DFT code holds a lanthanide's 4f shell in the core, it uses pslibrary's PAW files with an added f projector. That projector was set by agreement with VASP, so a repeat in VASP isn't wholly independent. "}, "run_times": ["melt and quench of 2 cells with the learned potential PET-MAD, 64 runs (170 atoms): 2,054 to 5,430 s each on 4 vCPUs (AMD EPYC, Intel Xeon).", "r²SCAN relaxation in our DFT code, 128 runs (170 atoms): 115 to 960 s each on 16 vCPUs (AMD EPYC, Intel Xeon).", "HSE06 single point in our DFT code, 4 runs (170 atoms): 704 to 1,156 s each on 16 vCPUs (AMD EPYC, Intel Xeon)."]}